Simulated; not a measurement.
{"material": "amorphous Ti₄₈La₃₅Hf₁₇ oxide", "family": "optical oxide films and glasses", "design": {"base": "Ti", "second": "Hf", "second_percent": 17, "third": "La", "third_percent": 35, "fourth": null, "fourth_percent": 0}, "nominal_atomic_percent": {"Hf": 6.02, "La": 12.39, "O": 64.6, "Ti": 16.99}, "method": "One cell of this glass, which learned potentials quenched from the melt and DFT then relaxed. One cell's values scatter about the glass's. Springs kept the hot anions from pairing. So fast a quench leaves more disorder than a real glass has, and the composition may really crystallise or unmix. VASP then calculated the cells in r²SCAN+rVV10 at one k-point, without spin. A cell counts as relaxed if no force is over 0.15 eV/Å. A learned potential proposes how the ions follow a strain or a field, and directions in which it slides are pinned. That can leave one cell's modulus a fifth too high. The moduli are Voigt's averages, an upper bound. Neighbours are counted within 1.32 times the cation's usual distance to its three nearest anions, and their means are over the cations. The mean bond length averages each kind of bond's median. The formation energy is from the elements' crystals and molecules, whose runs had their own cutoff and k-meshes, with no correction. The electrons' responses are plain r²SCAN's. The spectrum is of independent electrons on a finer mesh, with the empty bands raised by HSE06's shift. Tauc's line is fitted where α is 30,000 to 200,000 per cm, and no gap is given where it ends well below the cells' lowest transitions. The index is at 633 nm, from ε∞ in a finite field, with that spectrum's dispersion.", "check_against_measurements": {"summary": "Against measurements on dense films and bulk glasses of oxides and oxynitrides, this method's mean error, and its root-mean-square error in a change, were: density 1% low and 5% (45 cases); Young's modulus 18% low and 21% (29 cases); index 1% high and 3% (34 cases); dielectric constant κ 3% low and 37% (76 cases); Tauc gap 13% low and 23% (31 cases, and 1 with no value). Over amorphous materials of all sorts, they were 1% high and 2% for 50 bond lengths, and 1% high and 13% for 53 coordination numbers. No formation energy or thermal conductivity was compared.", "properties": {"density": {"bar": "met", "least_change_taken_as_resolved": "12%"}, "Young's modulus": {"bar": "missed, with an error in a change of 21% (23% among films), against a bar of 11% and 64% for predicting no change", "least_change_taken_as_resolved": "26%"}, "refractive index": {"bar": "missed, with an error in a change of 4.1% among films, against a bar of 3.5% and 19% for predicting no change", "least_change_taken_as_resolved": "7%"}, "dielectric constant κ": {"bar": "missed, with an error in a change of 37% (45% among films), against a bar of 15% and 90% for predicting no change", "least_change_taken_as_resolved": "57%"}, "Tauc gap": {"bar": "missed, with an error in a change of 23%, against a bar of 9% and 39% for predicting no change", "least_change_taken_as_resolved": "26%"}, "mean bond length": {"bar": "missed, with an error in a change of 2.7% among films, against a bar of 2% and 22% for predicting no change", "least_change_taken_as_resolved": "4%"}, "mean coordination number": {"bar": "missed, with an error in a change of 13% (15% among films), against a bar of 10% and 69% for predicting no change", "least_change_taken_as_resolved": "17%"}}}, "known_limit": "In the comparison with measurements, five of nine films with much La or Zr had a calculated κ of 1.6 to 1.8 times the measured one, though two of LaLuO₃ had a third too little. So a rise in κ that comes from adding either may not be real.", "atoms_in_the_cell": {"Hf": 6, "La": 12, "O": 64, "Ti": 17}, "density_g_per_cm3": 5.838, "youngs_modulus_gpa": 106.324, "mean_coordination": 6.457, "mean_bond_length_angstrom": 2.212, "formation_energy_ev_per_atom": -3.586, "static_dielectric_constant": 25.003, "refractive_index": 2.182, "tauc_gap_ev": 4.446, "bulk_modulus_gpa": 93.153, "shear_modulus_gpa": 40.589, "electronic_dielectric_constant": 4.565, "hse06_gap_between_levels_at_gamma_ev": 4.459, "failures": [], "structure_from_the_learned_potential": {"cubic_cell_side_angstrom": 10.919, "positions_angstrom": {"Hf": [[2.093, 1.579, 6.891], [7.881, 0.147, 4.658], [0.252, 0.305, 8.959], [2.27, 0.2, 3.904], [7.455, 5.1, 9.379], [2.396, 2.954, 9.863]], "La": [[7.888, 3.019, 1.544], [3.28, 0.05, 0.365], [10.566, 5.801, 1.47], [10.494, 3.381, 4.733], [2.826, 8.744, 6.693], [6.932, 3.31, 6.254], [8.527, 8.134, 10.189], [7.556, 0.535, 8.775], [2.865, 7.532, 2.676], [10.336, 10.492, 1.582], [10.5, 6.061, 7.798], [3.996, 6.693, 9.591]], "O": [[9.096, 7.34, 4.207], [9.071, 4.044, 8.6], [3.382, 5.097, 3.078], [0.715, 4.732, 6.256], [8.04, 10.475, 0.06], [0.245, 2.018, 7.647], [8.761, 4.774, 5.786], [2.458, 8.656, 9.393], [1.828, 6.752, 0.599], [0.9, 1.171, 5.133], [9.515, 1.416, 9.65], [6.932, 8.256, 1.2], [8.121, 5.529, 0.434], [0.422, 7.769, 6.191], [5.201, 9.861, 0.013], [1.133, 10.49, 7.132], [3.311, 0.306, 5.758], [1.384, 0.991, 2.275], [2.338, 0.928, 8.861], [1.655, 9.303, 1.206], [3.87, 5.1, 5.831], [7.073, 0.944, 6.426], [4.995, 2.347, 5.147], [10.142, 3.644, 0.393], [9.978, 9.969, 4.609], [5.139, 9.856, 7.042], [9.542, 8.133, 1.676], [4.903, 7.33, 7.287], [0.725, 6.945, 3.394], [5.378, 1.768, 7.903], [4.203, 1.97, 10.379], [4.29, 2.837, 2.747], [6.137, 4.885, 4.715], [6.237, 6.586, 10.169], [3.984, 4.416, 10.141], [0.564, 3.947, 2.726], [1.681, 9.281, 4.241], [6.885, 2.991, 10.046], [2.329, 6.263, 7.805], [6.934, 6.981, 5.824], [4.455, 6.397, 1.14], [7.204, 1.947, 3.705], [10.658, 7.098, 10.008], [10.761, 9.734, 10.271], [7.287, 9.142, 8.525], [0.869, 1.71, 10.639], [9.598, 10.634, 7.664], [0.881, 4.188, 9.208], [2.458, 3.084, 5.224], [4.134, 7.677, 4.755], [7.845, 10.035, 2.815], [8.81, 4.651, 3.17], [5.89, 4.405, 1.431], [5.956, 4.509, 8.14], [6.144, 1.039, 1.576], [7.572, 9.416, 5.763], [5.763, 10.879, 4.503], [2.333, 3.482, 0.939], [3.915, 0.09, 2.773], [3.016, 3.23, 7.847], [6.954, 6.665, 2.947], [8.339, 6.581, 8.424], [9.855, 1.753, 2.181], [9.285, 1.451, 5.46]], "Ti": [[0.547, 2.596, 1.558], [2.393, 4.735, 6.889], [6.613, 8.545, 6.972], [3.908, 3.75, 4.429], [8.101, 8.181, 2.775], [3.96, 4.377, 1.481], [6.333, 6.222, 1.158], [5.242, 3.03, 9.25], [1.182, 8.226, 10.599], [5.417, 1.373, 3.254], [7.929, 5.72, 4.428], [6.603, 10.186, 1.068], [10.306, 3.103, 9.516], [5.17, 6.487, 5.616], [5.223, 0.548, 6.225], [10.877, 8.127, 4.552], [10.459, 0.122, 6.08]]}}, "structure_relaxed_by_dft": {"cubic_cell_side_angstrom": 10.918, "positions_angstrom": {"Hf": [[2.087, 1.578, 6.908], [7.886, 0.169, 4.631], [0.251, 0.298, 8.969], [2.253, 0.204, 3.928], [7.458, 5.106, 9.384], [2.382, 2.961, 9.865]], "La": [[7.894, 3.029, 1.524], [3.265, 0.072, 0.396], [10.584, 5.783, 1.423], [10.495, 3.372, 4.711], [2.811, 8.731, 6.709], [6.928, 3.322, 6.276], [8.533, 8.142, 10.182], [7.55, 0.537, 8.753], [2.859, 7.536, 2.685], [10.326, 10.494, 1.575], [10.526, 6.062, 7.808], [3.992, 6.708, 9.611]], "O": [[9.096, 7.348, 4.222], [9.05, 4.029, 8.575], [3.372, 5.092, 3.078], [0.729, 4.714, 6.258], [8.013, 10.475, 0.037], [0.254, 2.066, 7.738], [8.769, 4.765, 5.784], [2.448, 8.653, 9.387], [1.857, 6.751, 0.586], [0.889, 1.172, 5.166], [9.507, 1.407, 9.669], [6.969, 8.249, 1.185], [8.134, 5.522, 0.426], [0.411, 7.773, 6.195], [5.163, 9.819, 0.07], [1.128, 10.514, 7.139], [3.306, 0.322, 5.765], [1.362, 0.978, 2.295], [2.342, 0.92, 8.864], [1.651, 9.301, 1.209], [3.899, 5.055, 5.828], [7.067, 0.972, 6.392], [4.985, 2.337, 5.124], [10.15, 3.619, 0.381], [9.976, 9.967, 4.561], [5.134, 9.864, 7.025], [9.578, 8.134, 1.691], [4.895, 7.334, 7.303], [0.729, 6.925, 3.393], [5.405, 1.782, 7.903], [4.192, 1.979, 10.372], [4.297, 2.842, 2.721], [6.173, 4.894, 4.723], [6.238, 6.586, 10.172], [3.961, 4.425, 10.152], [0.561, 3.935, 2.714], [1.674, 9.274, 4.248], [6.89, 2.994, 10.045], [2.342, 6.272, 7.779], [6.922, 7.007, 5.81], [4.465, 6.425, 1.162], [7.207, 1.947, 3.69], [10.669, 7.083, 10.024], [10.747, 9.72, 10.267], [7.279, 9.152, 8.512], [0.885, 1.677, 10.65], [9.606, 10.634, 7.667], [0.873, 4.212, 9.229], [2.452, 3.062, 5.22], [4.11, 7.655, 4.782], [7.853, 10.032, 2.798], [8.82, 4.657, 3.168], [5.884, 4.419, 1.416], [5.945, 4.526, 8.151], [6.137, 1.03, 1.566], [7.577, 9.446, 5.762], [5.772, 10.874, 4.484], [2.327, 3.472, 0.945], [3.9, 0.101, 2.804], [3.016, 3.23, 7.854], [6.969, 6.672, 2.941], [8.352, 6.58, 8.428], [9.841, 1.753, 2.204], [9.296, 1.435, 5.482]], "Ti": [[0.523, 2.586, 1.545], [2.408, 4.729, 6.884], [6.601, 8.564, 6.958], [3.887, 3.738, 4.41], [8.121, 8.174, 2.774], [3.953, 4.38, 1.473], [6.336, 6.235, 1.159], [5.242, 3.032, 9.252], [1.184, 8.228, 10.605], [5.408, 1.38, 3.234], [7.942, 5.711, 4.429], [6.597, 10.172, 1.075], [10.295, 3.085, 9.456], [5.167, 6.482, 5.647], [5.227, 0.553, 6.186], [10.882, 8.113, 4.537], [10.451, 0.081, 6.059]]}}, "run_times": ["melt and quench on the learned potential PET-MAD-S 1.6 (with VASP's single points, to correct its pressure), 6 runs (96 to 104 atoms): 11,458 to 32,006 s each on 4 vCPUs (AMD EPYC).", "r²SCAN+rVV10 relaxation in VASP, 6 runs (96 to 104 atoms): 923 to 1,455 s each on 16 vCPUs (AMD EPYC, Intel Xeon).", "r²SCAN response to a field in VASP, 4 runs (96 to 99 atoms): 1,534 to 3,358 s each on 16 vCPUs (AMD EPYC, Intel Xeon).", "r²SCAN+rVV10 force constants in VASP, 4 runs (96 to 99 atoms): 723 to 1,663 s each on 16 vCPUs (AMD EPYC, Intel Xeon).", "r²SCAN+rVV10 elastic constants in VASP, 6 runs (96 to 104 atoms): 1,367 to 3,761 s each on 16 vCPUs (AMD EPYC, Intel Xeon).", "HSE06 levels in VASP, 4 runs (96 to 99 atoms): 433 to 484 s each on 16 vCPUs (AMD EPYC).", "r²SCAN optical spectrum in VASP, 4 runs (96 to 99 atoms): 701 to 1,302 s each on 16 vCPUs (AMD EPYC, Intel Xeon)."]}